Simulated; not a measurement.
{"material": "amorphous B₅₅H₂₉C₈Si₈ at 1.583 g/cm³", "family": "covalent amorphous films", "design": {"base": "B", "second": "C", "second_percent": 8, "third": "H", "third_percent": 29, "fourth": "Si", "fourth_percent": 8, "packing": 73}, "nominal_atomic_percent": {"B": 55.0, "C": 8.0, "H": 29.0, "Si": 8.0}, "method": "One cell of this glass, which learned potentials quenched from the melt and DFT then relaxed. One cell's values scatter about the glass's. Springs hindered gas molecules from forming while it was hot, and where there is Si they also hinder any O from bonding to C or H. The density is an input. So fast a quench leaves far more dangling bonds than a real film has, and the composition may really crystallise or unmix. VASP then calculated the cells in r²SCAN+rVV10 at one k-point, without spin. A cell counts as relaxed if no force is over 0.15 eV/Å. A learned potential proposes how the ions follow a strain or a field, and directions in which it slides are pinned. That can leave one cell's modulus a fifth too high. The moduli are Voigt's averages, an upper bound. Neighbours are counted within 0.4 Å of the sum of their covalent radii but not across four-membered rings, and their means are over the atoms other than hydrogen. The mean bond length averages each kind of bond's median, and leaves out bonds to hydrogen. The formation energy is from the elements' crystals and molecules, whose runs had their own cutoff and k-meshes, with no correction. The electrons' responses are plain r²SCAN's. The spectrum is of independent electrons on a finer mesh, with the empty bands raised by HSE06's shift. The index is at 633 nm, from ε∞ in a finite field, with that spectrum's dispersion. A defect's absorption can pull a cell's index below √ε∞.", "check_against_measurements": {"summary": "Against measurements on deposited films, at their measured densities, this method's mean error, and its root-mean-square error in a change, were: Young's modulus 15% high and 31% (9 cases, and 4 with no value); index 31% high and 76% (10 cases, and 7 with no value); dielectric constant κ 4% low and 23% (13 cases, and 1 with no value). Over amorphous materials of all sorts, they were 1% high and 2% for 50 bond lengths, and 1% high and 13% for 53 coordination numbers. The index did no better than predicting no change. No formation energy or thermal conductivity was compared.", "properties": {"Young's modulus": {"bar": "missed, with an error in a change of 31%, against a bar of 22% and 143% for predicting no change", "least_change_taken_as_resolved": "37%"}, "dielectric constant κ": {"bar": "missed, with an error in a change of 23%, against a bar of 15% and 40% for predicting no change", "least_change_taken_as_resolved": "27%"}, "mean bond length": {"bar": "missed, with an error in a change of 2.7% among films, against a bar of 2% and 22% for predicting no change", "least_change_taken_as_resolved": "4%"}, "mean coordination number": {"bar": "missed, with an error in a change of 13% (15% among films), against a bar of 10% and 69% for predicting no change", "least_change_taken_as_resolved": "17%"}}, "failed": {"refractive index": "an error in a change of 76%, against a bar of 3.5% and 18% for predicting no change"}}, "caution": "Some of these results are doubtful; see the notes after them.", "atoms_in_the_cell": {"B": 71, "C": 10, "H": 37, "Si": 10}, "density_g_per_cm3": 1.583, "youngs_modulus_gpa": 74.788, "mean_coordination": 5.374, "mean_bond_length_angstrom": 1.803, "formation_energy_ev_per_atom": 0.11, "pressure_gpa": -0.505, "bulk_modulus_gpa": 42.097, "shear_modulus_gpa": 31.06, "hse06_gap_between_levels_at_gamma_ev": 0.797, "failures": ["It gave no response to a field. Its ε∞ was very uneven or far too large, as a level in the gap can make it, and is left out."], "structure_from_the_learned_potential": {"cubic_cell_side_angstrom": 10.815, "positions_angstrom": {"B": [[8.49, 9.954, 10.404], [1.595, 4.776, 0.057], [6.137, 8.304, 0.127], [2.255, 2.454, 9.0], [7.58, 8.473, 10.09], [6.464, 1.676, 6.17], [6.739, 2.98, 4.999], [3.812, 6.634, 10.367], [5.203, 3.841, 5.49], [6.509, 4.701, 4.62], [9.308, 8.237, 10.359], [3.586, 9.75, 0.879], [7.254, 9.902, 9.073], [7.407, 8.379, 8.248], [5.299, 9.358, 1.319], [4.803, 4.686, 4.021], [4.014, 8.381, 2.248], [0.805, 5.028, 9.133], [9.558, 0.15, 1.741], [1.877, 2.846, 0.004], [5.185, 2.156, 5.074], [2.237, 7.58, 10.118], [2.444, 6.254, 0.567], [10.139, 2.445, 9.156], [0.772, 2.248, 8.081], [2.065, 9.154, 0.142], [1.672, 3.784, 7.988], [7.696, 2.904, 6.502], [4.883, 7.876, 9.768], [6.18, 2.461, 3.14], [0.947, 1.634, 9.686], [8.146, 9.789, 7.529], [9.785, 3.337, 0.03], [6.457, 2.126, 10.649], [9.884, 9.65, 7.844], [10.639, 5.036, 10.787], [7.119, 4.071, 7.707], [8.509, 1.729, 10.632], [2.589, 7.149, 2.116], [8.53, 7.33, 9.023], [5.862, 5.268, 8.157], [10.75, 3.815, 7.981], [5.755, 1.321, 9.285], [2.286, 8.848, 1.87], [4.541, 5.022, 2.363], [3.891, 3.203, 4.44], [4.432, 9.926, 8.769], [4.915, 2.403, 6.84], [9.922, 4.26, 9.387], [4.128, 6.444, 1.465], [5.415, 3.968, 7.264], [7.383, 2.165, 9.129], [1.419, 7.658, 0.888], [7.449, 3.545, 3.594], [6.435, 2.458, 7.697], [7.101, 1.145, 0.99], [4.559, 3.42, 2.827], [5.029, 9.564, 10.414], [3.455, 8.906, 10.013], [5.407, 6.749, 0.262], [8.943, 8.186, 7.464], [8.106, 9.612, 3.654], [0.206, 2.085, 0.4], [10.04, 9.693, 9.601], [5.621, 7.704, 1.698], [2.416, 4.062, 9.535], [0.475, 3.719, 0.996], [10.155, 8.118, 8.771], [6.106, 4.284, 2.935], [8.844, 10.76, 8.832], [4.557, 1.864, 3.502]], "C": [[1.835, 7.219, 6.896], [7.014, 8.612, 3.703], [5.784, 10.503, 9.248], [8.838, 1.515, 9.088], [6.832, 7.486, 2.727], [8.347, 0.368, 0.743], [9.451, 9.946, 2.985], [3.465, 10.572, 7.754], [0.091, 0.774, 1.309], [10.434, 5.557, 4.584]], "H": [[10.707, 10.086, 7.102], [0.525, 3.772, 2.182], [4.033, 0.885, 3.095], [2.713, 6.578, 6.769], [9.736, 6.788, 2.131], [2.407, 10.337, 7.827], [0.513, 5.07, 4.975], [2.757, 3.237, 4.791], [2.255, 6.669, 3.153], [6.128, 5.833, 0.028], [7.043, 5.64, 5.11], [7.737, 7.351, 2.133], [6.784, 1.552, 2.361], [8.826, 2.554, 6.495], [3.477, 0.11, 1.059], [10.184, 10.206, 3.754], [10.134, 5.068, 3.661], [0.883, 0.739, 2.062], [9.808, 8.993, 2.56], [4.169, 8.639, 3.421], [9.627, 5.485, 5.313], [1.129, 6.967, 6.105], [10.279, 4.155, 6.953], [5.834, 10.22, 1.937], [3.799, 10.469, 6.715], [9.051, 7.573, 6.449], [8.584, 3.52, 3.269], [10.642, 6.606, 4.374], [1.761, 9.515, 2.701], [6.714, 6.577, 3.305], [2.221, 4.166, 7.003], [4.986, 7.924, 5.587], [2.72, 2.374, 0.707], [7.977, 10.612, 4.662], [0.658, 1.497, 7.166], [6.029, 5.045, 1.965], [2.146, 8.256, 6.749]], "Si": [[5.843, 7.229, 8.145], [3.86, 1.567, 8.293], [1.045, 7.009, 8.585], [5.934, 8.952, 5.043], [10.317, 6.964, 0.776], [7.556, 3.766, 10.672], [8.205, 5.281, 8.95], [7.13, 10.626, 6.054], [4.163, 4.996, 9.251], [0.704, 10.628, 10.528]]}}, "structure_relaxed_by_dft": {"cubic_cell_side_angstrom": 10.815, "positions_angstrom": {"B": [[8.537, 9.89, 10.337], [1.578, 4.717, 0.101], [6.084, 8.303, 0.05], [2.284, 2.418, 9.001], [7.548, 8.453, 10.023], [6.506, 1.708, 6.16], [6.705, 3.131, 5.053], [3.691, 6.699, 10.338], [5.086, 3.868, 5.479], [6.291, 4.87, 4.691], [9.277, 8.188, 10.33], [3.531, 9.703, 0.862], [7.33, 9.897, 9.02], [7.411, 8.375, 8.15], [5.245, 9.344, 1.25], [4.658, 4.677, 4.028], [4.001, 8.346, 2.233], [0.848, 4.973, 9.123], [9.617, 0.081, 1.725], [1.856, 2.81, 0.028], [5.231, 2.185, 5.0], [2.073, 7.487, 10.22], [2.381, 6.205, 0.653], [10.208, 2.394, 9.154], [0.862, 2.212, 8.045], [1.972, 9.07, 0.187], [1.747, 3.718, 7.999], [7.684, 3.023, 6.552], [4.853, 7.848, 9.72], [6.204, 2.497, 3.325], [0.988, 1.558, 9.693], [8.189, 9.768, 7.456], [9.773, 3.36, 0.082], [6.53, 2.215, 10.646], [9.918, 9.594, 7.803], [10.574, 4.991, 0.047], [7.06, 4.111, 7.792], [8.608, 1.791, 10.537], [2.564, 7.117, 2.169], [8.503, 7.295, 8.973], [5.702, 5.264, 8.119], [0.006, 3.774, 7.98], [5.842, 1.45, 9.24], [2.268, 8.819, 1.908], [4.51, 4.961, 2.236], [3.817, 3.179, 4.445], [4.636, 10.174, 8.671], [4.909, 2.388, 6.768], [9.998, 4.245, 9.364], [4.094, 6.438, 1.483], [5.372, 3.962, 7.256], [7.465, 2.162, 9.036], [1.323, 7.598, 0.992], [7.384, 3.75, 3.661], [6.402, 2.466, 7.709], [7.249, 1.063, 0.723], [4.488, 3.413, 2.802], [4.848, 9.46, 10.354], [3.364, 8.585, 10.16], [5.329, 6.724, 0.223], [8.959, 8.138, 7.412], [8.1, 9.636, 3.65], [0.183, 2.063, 0.326], [10.086, 9.637, 9.57], [5.607, 7.696, 1.639], [2.396, 4.019, 9.596], [0.409, 3.694, 1.028], [10.152, 8.062, 8.734], [6.018, 4.368, 2.982], [8.896, 10.723, 8.785], [4.538, 1.868, 3.477]], "C": [[2.004, 7.231, 7.015], [6.996, 8.639, 3.629], [5.941, 10.626, 9.088], [8.881, 1.495, 9.021], [6.847, 7.513, 2.651], [8.41, 0.237, 0.721], [9.472, 9.926, 2.991], [3.456, 10.562, 7.837], [0.098, 0.742, 1.262], [10.577, 5.656, 4.555]], "H": [[10.761, 9.984, 7.055], [0.458, 3.703, 2.217], [4.1, 0.841, 3.073], [2.992, 6.75, 7.069], [9.552, 6.763, 2.137], [2.438, 10.32, 8.146], [0.539, 5.167, 5.144], [2.694, 3.107, 4.822], [2.274, 6.649, 3.227], [6.033, 5.792, 10.756], [6.778, 5.827, 5.206], [7.74, 7.436, 2.024], [6.824, 1.621, 2.767], [8.825, 2.714, 6.509], [3.398, 0.07, 0.99], [10.221, 10.219, 3.739], [10.588, 5.254, 3.545], [0.919, 0.76, 1.992], [9.815, 8.947, 2.602], [4.2, 8.646, 3.397], [9.605, 5.469, 5.014], [1.503, 6.825, 6.135], [10.345, 4.127, 6.953], [5.745, 10.237, 1.849], [3.59, 10.439, 6.758], [9.066, 7.524, 6.396], [8.52, 3.848, 3.34], [10.758, 6.732, 4.511], [1.799, 9.548, 2.722], [6.798, 6.579, 3.208], [2.343, 4.1, 7.037], [4.902, 8.065, 5.567], [2.686, 2.364, 0.759], [7.954, 10.667, 4.574], [0.804, 1.461, 7.122], [5.967, 5.113, 1.999], [2.157, 8.302, 6.848]], "Si": [[5.856, 7.224, 8.156], [3.873, 1.607, 8.243], [1.014, 6.928, 8.596], [5.915, 8.984, 4.965], [10.221, 6.92, 0.819], [7.668, 3.832, 0.005], [8.307, 5.231, 8.953], [7.161, 10.629, 5.993], [4.053, 5.035, 9.287], [0.739, 10.559, 10.509]]}}, "notes_on_the_results": {"known_limit": "A later test found that the cells of amorphous B₅₅H₂₉C₈Si₈ at 1.583 g/cm³ (a packing of 73) have partly unmixed. On average, H is 51% of the atoms in a cell's richer half and 11% in the other, where a random mix would give about 36% and 22%. The means over the cells may therefore depend on their size, and needn't be a uniform film's. "}, "run_times": ["melt and quenches on learned NEPs in LAMMPS, and an anneal on PET-MAD-S 1.6, 6 runs (124 to 128 atoms): 5,972 to 10,881 s each on 4 vCPUs (AMD EPYC).", "r²SCAN+rVV10 relaxation in VASP, 6 runs (124 to 128 atoms): 672 to 1,252 s each on 16 vCPUs (AMD EPYC).", "r²SCAN response to a field in VASP, 4 runs (124 to 128 atoms): 1,048 to 1,796 s each on 16 vCPUs (AMD EPYC).", "r²SCAN+rVV10 force constants in VASP, 4 runs (124 to 128 atoms): 507 to 920 s each on 16 vCPUs (AMD EPYC, Intel Xeon).", "r²SCAN+rVV10 elastic constants in VASP, 5 runs (124 to 128 atoms): 1,215 to 2,765 s each on 16 vCPUs (AMD EPYC).", "HSE06 levels in VASP, 4 runs (124 to 128 atoms): 79 to 291 s each on 16 vCPUs (AMD EPYC, Intel Xeon).", "r²SCAN optical spectrum in VASP, 4 runs (124 to 128 atoms): 340 to 555 s each on 16 vCPUs (AMD EPYC).", "r²SCAN+rVV10 elastic constants in VASP, with no result: 505 s on 16 vCPUs (AMD EPYC)."]}